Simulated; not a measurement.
{"formula": "CuBSeS", "space_group": "Cc", "property": "vacancy", "of": {"defect": "Cu vacancy", "charge": 0}, "method": {"name": "r²SCAN supercell, relaxed in a fixed cell", "program": "dft", "known_error": "In 25 pure metals the vacancy's energy was 0.3 eV from the measured one on average and up to 1.1 eV off, and five vacancies other than O's in compounds with a gap were 0.2 to 1.1 eV too low; no alloy or metallic compound was checked, and of magnetic compounds only two oxides, whose O vacancies were 0.3 and 0.9 eV too high."}, "notes": ["It is in a supercell of 64 atoms that repeats every 10.3 Å.", "In the compound the chemical potential of Cu is at most its element's, and wherever it is lower, the vacancy costs less by as much.", "This functional tends to spread holes that may really be localised, with a distortion and a deep level, and no starting structure was made to localise a single one.", "Only the neutral defect was calculated, though in a crystal with a gap a charged one may cost less.", "The remaining notes are on the crystal's structure and ground state.", "r²SCAN puts Cu's and Ag's filled d levels too high, so such a compound's gap is typically 0.6 to 1.1 eV too narrow, and can close."], "caution": "Some of these results are doubtful; see the notes after them.", "values": {"formation_energy_with_its_atom_put_in_its_element_eV": 0.04, "the_same_with_no_atom_moved_eV": 0.26, "element_as": "fcc Cu (space group Fm-3m)", "change_of_net_moment_muB": null}, "structure": {"cell": {"a": 7.272, "b": 7.272, "c": 5.846, "beta": 127.08}, "sites": [["Cu", "4a", 0, 0.137, 0], ["B", "4a", 0.0228, 0.385, 0.5011], ["Se", "4a", 0.165, 0.1479, 0.7502], ["S", "4a", 0.1161, 0.4019, 0.2516]], "relaxed_in": "r²SCAN", "starting_structure": "a calculated one from the Open Quantum Materials Database"}, "ground_state": {"method": "r²SCAN", "program": "dft", "energy_above_hull_meV_per_atom": 35, "magnetic_order": "none"}, "notes_on_the_results": {"notes": ["Relaxing moves the nearest atoms: 2 S by 0.05 Å inwards; 2 Se by 0.11 Å inwards.", "It has no moment in this cell, where both spins share an odd number of electrons equally, though a lone vacancy would have at least one unpaired. The crystal's gap in r²SCAN is 1.65 eV, and the vacancy leaves 1.0 holes in the valence band or near it. Electrons or holes crowd the band of so small a cell, and an estimate of that, 0.20 eV, has been taken off the energy. Even so, the vacancy's energy can lie 0.5 eV from a lone one's.", "A learned potential (PET-OMat) gave DFT its first guess, and found no other low minimum by pushing the atoms around this vacancy."]}, "run_times": {"this_property": ["The learned potential PET-OMat, relaxations of a supercell with a vacancy (63 atoms, 1 defect position): 42 s on 16 vCPUs (Intel Xeon).", "r²SCAN relaxation in a fixed cell, 2 runs (9 k-points): 24 s (63 atoms, 4 steps) and 36 s (64 atoms, 5 steps) on 16 vCPUs.", "r²SCAN single point, 4 runs (63 atoms): from 19 s (9 k-points) to 1.7 min (9 k-points, spin-polarised) on 16 vCPUs (Intel Xeon), summing to 4.1 min.", "r²SCAN single point, 2 runs (8 atoms): 7 s (128 k-points) and 9 s (72 k-points) on 4 vCPUs (Intel Xeon 6975P-C).", "Together these used 93 vCPU-minutes.", "Its runs, timed or not, include those on the perfect crystal, but not any shared ones behind its element's energy."]}}